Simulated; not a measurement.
{"formula": "Pu(OH)2Cl", "space_group": "P2_1/m", "property": "relaxed structure and formation energy", "method": {"name": "r²SCAN+U (U = 1 eV on Pu)", "program": "dft", "known_error": "On 18 oxides and halides of Np and Pu in our tests, each left out of the fit of its elements' energies, it missed measured formation enthalpies by 0.04 eV per atom on average, but, partly against estimated enthalpies, it put some halides 0.05 to 0.27 too low."}, "notes": ["A learned potential took the relaxation's first steps, and DFT finished it. No distortion of lower symmetry was looked for, except any that an order of spins or orbitals brings, so the crystal may be unstable against one.", "The values with spin–orbit coupling rest on a further run, with no atom moved and the spins started along c. All the others leave it out.", "The hull is built from a list of measured and predicted phases of these elements, in the same method. Most of those were relaxed by a learned potential and then loosely by DFT, which in a few left the potential's cell as it was.", "The energies of the metals with a U, and of O₂, F₂ and Cl₂, each have a shift that is fitted to measured formation enthalpies.", "The density takes Pu's mass number as 244.", "The formation energy leaves out zero-point energy, which matters with so much hydrogen.", "A label such as O1 counts that element's sites, in the structure's order.", "The formation energy is relative to Pu's fitted energy, O₂'s fitted energy, H₂ molecules and Cl₂'s fitted energy.", "Our list of phases has no other structure of this formula, so none was compared.", "The moments on plutonium are the spins alone, without the orbital moment, which opposes the spin and is usually as large or larger. The real moments on plutonium, and their order, may be quite different, or they may vanish. With five 5f electrons plutonium's real moment is about 1 μB at most, and with six it is zero, so a larger spin here doesn't mean a larger real moment.", "Plutonium has no stable isotope, so this crystal is radioactive.", "Its gap is called direct or indirect in the zone of the magnetic cell, which is twice as large as the crystal's primitive cell and folds its bands.", "The formation energy isn't corrected for spin–orbit coupling.", "In our tests on NpO₂ and PuO₂, the gap in r²SCAN+U was 0.9 to 1.4 eV too narrow (against the measured gaps in McCleskey et al., J. Appl. Phys. 113, 013515, 2013).", "With spin–orbit coupling a gap in r²SCAN+U is usually too narrow, so it needn't be nearer the real one than the gap without.", "r²SCAN+U can choose the wrong magnetic order, or give one to a crystal that really has none."], "caution": "Some of these results are doubtful; see the notes after them.", "structure": {"cell": {"a": 6.206, "b": 3.909, "c": 6.857, "beta": 113.55}, "sites": [["Pu", "2e", 0.1838, 0.25, 0.3632], ["O", "2e", 0.0777, 0.25, 0.6648], ["O", "2e", 0.6039, 0.25, 0.4248], ["H", "2e", 0.2061, 0.25, 0.8035], ["H", "2e", 0.6147, 0.25, 0.2881], ["Cl", "2e", 0.7437, 0.25, 0.9447]], "relaxed_in": "r²SCAN+U (U = 1 eV on Pu)", "before_relaxation": {"source": "a calculated one from the Open Quantum Materials Database", "space_group": "P2_1/m", "cell": {"a": 6.202, "b": 3.901, "c": 6.781, "beta": 112.85}, "sites": [["Pu", "2e", 0.1859, 0.25, 0.3627], ["O", "2e", 0.0749, 0.25, 0.6676], ["O", "2e", 0.6034, 0.25, 0.4173], ["H", "2e", 0.2022, 0.25, 0.8091], ["H", "2e", 0.619, 0.25, 0.279], ["Cl", "2e", 0.744, 0.25, 0.9486]]}}, "values": {"formation_energy_eV_per_atom": -2.195, "energy_above_hull_meV_per_atom": 0, "band_gap_eV": 1.73, "gap_is_direct": true, "least_direct_gap_eV": 1.73, "density_g_per_cm3": 6.83, "volume_Å3_per_atom": 12.71, "magnetic_order": "antiferromagnetic", "kind_of_order_is_decided_in_this_method": true, "net_moment_μB_per_formula_unit": 0.0, "band_gap_with_spin_orbit_eV": 1.45, "dimensions_of_bonding": 3, "is_polar": false, "nearest_neighbours_Å": {"O–H": 0.97, "Pu–O": 2.41, "H–Cl": 2.54}, "neighbours": {"Pu": "6 O at 2.41 to 2.50 Å and 3 Cl (2 at 3.04 and 1 at 3.07 Å)", "O1": "1 H at 0.97 Å and 3 Pu (1 at 2.41 and 2 at 2.50 Å)", "O2": "1 H at 0.97 Å and 3 Pu (1 at 2.47 and 2 at 2.48 Å)", "H1": "1 O at 0.97 Å, facing 2 Cl at 2.54 Å (O–H···Cl 120°)", "H2": "1 O at 0.97 Å, facing 1 Cl at 2.77 Å (O–H···Cl 168°)", "Cl": "2 H at 2.54 Å (bonded to other atoms) and 3 Pu (2 at 3.04 and 1 at 3.07 Å)"}, "shortest_distances_of_other_pairs_Å": {"Pu–Pu": 3.91}, "lowest_mixture_of_other_formulas": [{"formula": "H2O", "space_group": "Cmc2_1", "share_of_atoms": 0.5, "formation_energy_eV_per_atom": -1.094, "structure_is_from": "the Materials Project"}, {"formula": "PuOCl", "space_group": "P4/nmm", "share_of_atoms": 0.5, "formation_energy_eV_per_atom": -3.19, "structure_is_from": "the Materials Project"}], "energy_above_that_mixture_meV_per_atom": -53}, "notes_on_the_results": {"notes": ["The lowest orders that were compared lie within 1 meV per magnetic atom of each other, so in this method the crystal would order only below about 10 K, if at all, unless other pairs of spins couple more strongly.", "Through its 6 O and 3 Cl, Pu shares faces with 2 Pu, and edges with 6 Pu.", "Occupations of the f shells' natural orbitals, out of 1 for each spin, with U = 1 eV on Pu: Pu, majority 0.99 × 5, 0.05, 0.04 and minority 0.04, 0.03, 0.02 × 3, 0.01 × 2. These 5f orbitals are found without spin–orbit coupling, which would mix them, so the real states are combinations of them.", "The electrons with a U may settle in several states, and this is the lowest that a search found in this cell."]}, "run_times": {"relaxation_and_ground_state": ["The learned potential PET-OMat, first guess at the structure, which DFT may not use (12 atoms): 13 s on 4 vCPUs (AMD EPYC).", "r²SCAN+U single point, 18 runs (spin-polarised): from 22 s (12 atoms, 48 k-points, light settings) to 51 s (24 atoms, 24 k-points, light settings) on 4 vCPUs (Intel Xeon), summing to 9.8 min.", "r²SCAN+U single point, 6 runs (spin-polarised): from 8 s (24 atoms, 20 k-points, light settings) to 40 s (24 atoms, 120 k-points) on 16 vCPUs (Intel Xeon), summing to 1.9 min.", "r²SCAN+U search for the lowest filling of the orbitals, 2 runs (spin-polarised, light settings): 32 s (24 atoms, 8 k-points) and 86 s (12 atoms, 16 k-points) on 4 vCPUs (Intel Xeon).", "r²SCAN+U relaxation (12 atoms, 60 k-points, spin-polarised, 9 steps): 64 s on 16 vCPUs (Intel Xeon).", "r²SCAN+U single point with band energies, 3 runs (24 atoms, spin-polarised): from 17 s (24 k-points, bands at 13 k-points) to 39 s (120 k-points, bands at 83 k-points) on 16 vCPUs (Intel Xeon), summing to 93 s.", "r²SCAN+U+SOC single point with band energies, 2 runs (24 atoms, 24 k-points): 2.7 min (bands at 13 k-points) and 20 min (with a search for the band edges over many further k-points) on 16 vCPUs (Intel Xeon).", "Together these used 7.9 vCPU-hours."]}}